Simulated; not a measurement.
{"formula": "Cu4Si", "space_group": "I4/m", "property": "surface energy and work function", "of": {"face": "(1 1 0)", "terminations": ["Cu, with Si at 0.77 Å beneath it as cut", "Cu, with Cu at 0.72 Å beneath it as cut"]}, "method": {"name": "r²SCAN on a slab", "program": "dft", "known_error": "In our r²SCAN tests, work functions were 0.2 eV too low on average and up to 0.7 (37 faces of 16 crystals), and five elements' mean surface energies within 21% of measurement; compounds' are untested."}, "notes": ["The surface stress is rough: in our test on one face of a metal, it went from 0.8 to 1.9 N/m with the mesh and the thickness.", "The cut breaks 48.2 Cu–Cu (2.54 to 2.56 Å) and 20.6 Cu–Si (2.47 to 2.56 Å) bonds per nm², for the two new faces together.", "The slab's two sides differ, so its energy and stress are their means, and any pair of numbers is in the order of the terminations.", "The slab is bare and stoichiometric. A learned potential (PET-OMat) chose its cut and starting positions, from which r²SCAN relaxed it, with its middle held. A reconstruction may have been missed, and no other thickness was tried."], "values": {"mean_surface_energy_J_per_m2": 1.72, "work_function_eV": [4.16, 4.33], "mean_tensile_surface_stress_averaged_over_directions_N_per_m": 0.8, "outer_atoms_move_out_from_slab_middle_A": [{"Cu": -0.15}, {"Cu": -0.19}]}, "structure": {"cell": {"a": 5.626, "c": 3.653}, "sites": [["Cu", "8h", 0.1988, 0.3923, 0], ["Si", "2a", 0, 0, 0]], "relaxed_in": "r²SCAN", "starting_structure": "a calculated one from the Alexandria database", "slab": {"atoms": 20, "thickness_A": 15.9, "surface_cell": {"a": 3.65, "b": 4.38, "gamma": 65.3}}}, "ground_state": {"method": "r²SCAN", "program": "dft", "energy_above_hull_meV_per_atom": 32, "magnetic_order": "none"}, "notes_on_the_results": {"notes": ["Another cut of this face gives 1.59 J/m².", "The remaining notes are on the crystal's structure and ground state.", "The crystal lies 32 meV per atom above another structure of this formula, one from our own calculations in space group P2_13."]}, "run_times": {"this_property": ["The learned potential PET-OMat, first guess at the structure, which DFT may not use (5 atoms): 11 s on 4 vCPUs (AMD EPYC).", "The learned potential PET-OMat, screening and relaxations of candidate slabs, 3 runs (at most 112 atoms): from 32 s (1 face) to 2.8 min (15 faces) on 16 vCPUs (AMD EPYC), summing to 4.1 min.", "r²SCAN relaxation in a fixed cell, 4 runs (cell with vacuum, 4 steps): from 31 s (30 atoms, 54 k-points) to 57 s (40 atoms, 54 k-points) on 16 vCPUs (AMD EPYC), summing to 2.6 min.", "r²SCAN single point, 5 runs: from 34 s (10 atoms, 1,768 k-points) to 65 s (40 atoms, 104 k-points, cell with vacuum) on 16 vCPUs (AMD EPYC), summing to 4.2 min.", "r²SCAN single point, 3 runs (5 atoms): from 55 s (3,718 k-points) to 87 s (3,825 k-points) on 4 vCPUs (AMD EPYC), summing to 3.7 min.", "Together these used 3.1 vCPU-hours.", "These runs were for 4 cuts of its faces together."]}}